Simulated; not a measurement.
{"material": "GaN/In₀.₁₈₇₅Al₀.₈₁₂₅N on GaN(0001)", "family": "junctions of wurtzite nitrides and oxides", "design": {"substrate": "GaN", "face": "0001", "first": "GaN", "second": "In0.1875Al0.8125N"}, "junction": "GaN/In₀.₁₈₇₅Al₀.₈₁₂₅N on GaN(0001)", "substrate": "GaN", "face": "0001", "method": "VASP 6.6.1, with our DFT code for larger cells. Each layer is strained to the substrate's lattice and relaxed in r²SCAN+rVV10. Its band edges are HSE06's, plus the shift that spin–orbit coupling gives the valence edge in r²SCAN. A superlattice of the two, relaxed in r²SCAN, lines them up. An alloy's conduction edge is the centre of its lowest unfolded valley. For the second layer, our DFT code then relaxed the small cell and several random ones of 256 atoms in r²SCAN+rVV10, under the same strain, and calculated their levels in HSE06. The random cells' mean edges take the place of the small cell's. They are lined up with that cell by the mean potential at their atoms. The two programs' energies are matched at the small cell's highest filled and lowest empty levels, and our DFT code's unfolded weights are scaled to match VASP's in the small cell. The superlattice, the spin–orbit shift and the structures that are shown are the small cell's.", "check_against_measurements": {"summary": "Against ten measured wurtzite junctions, all with GaN or ZnO as one side, changes in the barrier for holes were worse than predicting none. That comes from ScAlN on GaN, which missed a second-hand value (Jin et al., 2020, as quoted by Lonergan et al., 2026) by 0.79 eV. Our DFT code gives the same barrier within 0.01, and the cause is unchecked. Scandium was left out of these rules after that was seen. The other nine missed by 0.07 on average, where their measured barriers average only 0.11 and none is over 0.25, so they miss the bar too. Of four barriers for electrons, two came out at about half the measured value, and one at over twice it. Larger barriers are unchecked, and the gaps weren't scored.", "properties": {"barrier for electrons": {"bar": "missed, with only four measured junctions against the six needed, which were 0.18 eV off on barriers that average 0.33", "least_change_taken_as_resolved": "0.35 eV"}, "barrier for holes": {"bar": "missed, with an error in a change of 0.25 eV, or 0.09 without one junction with scandium, where predicting no change has 0.17 and the bar is half of that", "least_change_taken_as_resolved": "0.35 eV"}}, "failed": {"barrier for holes, counting one junction with scandium, which was then left out of the family": "an error in a change of 0.25 eV, against a bar of 0.09 and 0.17 for predicting no change"}}, "limits": "The atoms are at rest and the interfaces abrupt. Each layer is taken as coherent and uniform, whether or not it could be grown so. This method's gaps are mostly too small, by up to about 0.3 eV in cubic III–V compounds, 0.5 in cubic II–VI ones and 0.9 in ZnO, so it can close a narrow gap that is really open. On this polar face the layers' polarisation gives them fields. The barriers are the steps at the interfaces, without those. In the second layer, the small cell lines indium up in a chain, which tends to lift and split its top valence levels. That is why the edges are from larger cells. The splitting and the structures that are shown, the superlattice's too, have the chain, and aren't the random alloy's. The random cells' standard errors are only from the scatter between them, and their edges aren't known to have converged with their size. In the second layer, the highest level of some random cells is a tail state with little of Γ's weight, and their band itself lies lower. The line-up is the mean over two cuts of the alloy's cell, of which the first is shown. The check against measurements was made without the larger cells, so it doesn't test that step.", "definition": "A barrier is the step in energy that a carrier meets in passing from the first layer into the second, as the mean of the superlattice's two interfaces. For electrons it is the second layer's conduction edge less the first's, and for holes the first layer's valence edge less the second's.", "barriers_eV": {"HSE06": {"electrons": 0.304, "holes": 0.376}, "HSE06 with spin–orbit coupling": {"electrons": 0.304, "holes": 0.381}}, "alignment_as_calculated": "of type I, with both carriers in the first layer, though its smaller barrier is near enough to zero for the method's error to change the type", "fields_along_0001_in_the_superlattices_layers_MV_per_cm": [-1.6, 2.4], "first_layer": {"material": "GaN", "cell": "four atoms", "unstrained_a_by_Vegards_law_A": 3.182, "mean_strain_in_plane_percent": 0.0, "strain_along_growth_axis_percent": -0.0, "mean_tensile_stress_in_plane_GPa": 0.0, "mean_bond_lengths_A": {"Ga–N": 1.947}, "band_gap_eV": {"HSE06": 3.224, "HSE06 with spin–orbit coupling": 3.223}, "HSE06_valleys_above_conduction_edge_eV": {"Γ": [-0.0], "U": [2.18, 2.18, 2.18], "K": [3.11], "M": [3.15, 3.15, 3.15]}, "r2SCAN_splitting_of_top_two_valence_bands_eV": 0.004, "structure_before_relaxing": {"cell_A": [[3.182, 0.0, 0.0], [-1.591, 2.756, 0.0], [0.0, 0.0, 5.181]], "symbols": ["Ga", "N", "Ga", "N"], "positions_A": [[0.0, 1.837, 1.295], [0.0, 1.837, 3.238], [1.591, 0.919, 3.886], [1.591, 0.919, 0.648]]}, "structure_after_relaxing": {"cell_A": [[3.182, 0.0, 0.0], [-1.591, 2.756, 0.0], [0.0, 0.0, 5.181]], "symbols": ["Ga", "N", "Ga", "N"], "positions_A": [[0.0, 1.837, 1.291], [0.0, 1.837, 3.243], [1.591, 0.919, 3.881], [1.591, 0.919, 0.652]]}}, "second_layer": {"material": "In0.1875Al0.8125N", "cell": "one special quasirandom structure of 32 atoms, and 12 random cells of 256 for its edges", "unstrained_a_by_Vegards_law_A": 3.184, "mean_strain_in_plane_percent": -0.06, "strain_along_growth_axis_percent": 0.4, "mean_tensile_stress_in_plane_GPa": 0.3, "mean_bond_lengths_A": {"Al–N": 1.908, "In–N": 2.101}, "band_gap_eV": {"HSE06": 3.904, "HSE06 with spin–orbit coupling": 3.908}, "standard_errors_of_the_random_cells_mean_eV": {"valence_edge": 0.02, "conduction_edge": 0.005, "gap": 0.024}, "small_cells_HSE06_valleys_above_its_own_conduction_edge_eV": {"Γ": [0.0], "U": [1.66, 1.71, 1.66], "K": [2.11], "M": [2.46, 2.54, 2.46]}, "small_cells_r2SCAN_splitting_of_top_two_valence_bands_by_strain_and_its_low_symmetry_eV": 0.318, "small_cells_own_highest_level_above_the_valence_edge_eV": 0.244, "structure_before_relaxing": {"cell_A": [[6.364, 0.0, 0.0], [-3.182, 5.511, 0.0], [0.0, 0.0, 10.224]], "symbols": ["In", "N", "Al", "N", "Al", "N", "Al", "N", "Al", "N", "Al", "N", "Al", "N", "Al", "N", "In", "N", "Al", "N", "Al", "N", "Al", "N", "Al", "N", "In", "N", "Al", "N", "Al", "N"], "positions_A": [[0.0, 1.837, 1.278], [0.0, 1.837, 3.195], [1.591, 0.919, 3.834], [1.591, 0.919, 0.639], [0.0, 1.837, 6.39], [0.0, 1.837, 8.307], [1.591, 0.919, 8.946], [1.591, 0.919, 5.751], [-1.591, 4.593, 1.278], [-1.591, 4.593, 3.195], [0.0, 3.674, 3.834], [0.0, 3.674, 0.639], [-1.591, 4.593, 6.39], [-1.591, 4.593, 8.307], [0.0, 3.674, 8.946], [0.0, 3.674, 5.751], [3.182, 1.837, 1.278], [3.182, 1.837, 3.195], [4.773, 0.919, 3.834], [4.773, 0.919, 0.639], [3.182, 1.837, 6.39], [3.182, 1.837, 8.307], [4.773, 0.919, 8.946], [4.773, 0.919, 5.751], [1.591, 4.593, 1.278], [1.591, 4.593, 3.195], [3.182, 3.674, 3.834], [3.182, 3.674, 0.639], [1.591, 4.593, 6.39], [1.591, 4.593, 8.307], [3.182, 3.674, 8.946], [3.182, 3.674, 5.751]]}, "structure_after_relaxing": {"cell_A": [[6.364, 0.0, 0.0], [-3.182, 5.511, 0.0], [0.0, 0.0, 10.261]], "symbols": ["In", "N", "Al", "N", "Al", "N", "Al", "N", "Al", "N", "Al", "N", "Al", "N", "Al", "N", "In", "N", "Al", "N", "Al", "N", "Al", "N", "Al", "N", "In", "N", "Al", "N", "Al", "N"], "positions_A": [[-0.0, 1.834, 1.306], [-0.0, 1.836, 3.461], [1.603, 0.891, 3.937], [1.574, 0.777, 0.466], [-0.0, 1.843, 6.389], [-0.0, 1.852, 8.305], [1.583, 0.904, 8.876], [1.594, 0.895, 5.847], [-1.572, 4.61, 1.198], [-1.461, 4.681, 3.131], [0.0, 3.717, 3.866], [0.0, 3.8, 0.558], [-1.576, 4.587, 6.458], [-1.58, 4.581, 8.331], [0.0, 3.685, 8.922], [-0.0, 3.694, 5.791], [3.182, 1.816, 1.251], [3.182, 1.692, 3.383], [4.761, 0.891, 3.937], [4.79, 0.777, 0.466], [3.182, 1.82, 6.452], [3.182, 1.837, 8.354], [4.781, 0.904, 8.876], [4.77, 0.895, 5.847], [1.572, 4.61, 1.198], [1.461, 4.681, 3.131], [3.182, 3.719, 3.877], [3.182, 3.816, 0.589], [1.576, 4.587, 6.458], [1.58, 4.581, 8.331], [3.182, 3.694, 8.915], [3.182, 3.674, 6.004]]}}, "superlattice_before_relaxing": {"cell_A": [[6.364, 0.0, 0.0], [-3.182, 5.511, 0.0], [0.0, 0.0, 30.934]], "symbols": ["Ga", "N", "Ga", "N", "Ga", "N", "Ga", "N", "Ga", "N", "Ga", "N", "Ga", "N", "Ga", "N", "Ga", "N", "Ga", "N", "Ga", "N", "Ga", "N", "Ga", "N", "Ga", "N", "Ga", "N", "Ga", "N", "Ga", "N", "Ga", "N", "Ga", "N", "Ga", "N", "Ga", "N", "Ga", "N", "Ga", "N", "Ga", "N", "In", "N", "Al", "N", "Al", "N", "Al", "N", "Al", "N", "Al", "N", "Al", "N", "Al", "N", "In", "N", "Al", "N", "Al", "N", "Al", "N", "Al", "N", "In", "N", "Al", "N", "Al", "N", "In", "N", "Al", "N", "Al", "N", "Al", "N", "In", "N", "Al", "N", "Al", "N", "In", "N"], "positions_A": [[0.0, 1.837, 1.291], [-0.0, 1.837, 3.243], [1.591, 0.919, 3.881], [1.591, 0.919, 0.652], [0.0, 1.837, 6.471], [-0.0, 1.837, 8.423], [1.591, 0.919, 9.062], [1.591, 0.919, 5.833], [0.0, 1.837, 11.652], [-0.0, 1.837, 13.604], [1.591, 0.919, 14.243], [1.591, 0.919, 11.014], [-1.591, 4.593, 1.291], [-1.591, 4.593, 3.243], [-0.0, 3.674, 3.881], [0.0, 3.674, 0.652], [-1.591, 4.593, 6.471], [-1.591, 4.593, 8.423], [-0.0, 3.674, 9.062], [0.0, 3.674, 5.833], [-1.591, 4.593, 11.652], [-1.591, 4.593, 13.604], [-0.0, 3.674, 14.243], [0.0, 3.674, 11.014], [3.182, 1.837, 1.291], [3.182, 1.837, 3.243], [4.773, 0.919, 3.881], [4.773, 0.919, 0.652], [3.182, 1.837, 6.471], [3.182, 1.837, 8.423], [4.773, 0.919, 9.062], [4.773, 0.919, 5.833], [3.182, 1.837, 11.652], [3.182, 1.837, 13.604], [4.773, 0.919, 14.243], [4.773, 0.919, 11.014], [1.591, 4.593, 1.291], [1.591, 4.593, 3.243], [3.182, 3.674, 3.881], [3.182, 3.674, 0.652], [1.591, 4.593, 6.471], [1.591, 4.593, 8.423], [3.182, 3.674, 9.062], [3.182, 3.674, 5.833], [1.591, 4.593, 11.652], [1.591, 4.593, 13.604], [3.182, 3.674, 14.243], [3.182, 3.674, 11.014], [0.0, 1.834, 16.848], [-0.0, 1.836, 19.004], [1.603, 0.891, 19.479], [1.574, 0.777, 16.009], [-0.0, 1.843, 21.931], [-0.0, 1.852, 23.847], [1.583, 0.904, 24.419], [1.594, 0.895, 21.389], [-1.572, 4.61, 16.741], [-1.461, 4.681, 18.674], [0.0, 3.717, 19.409], [-0.0, 3.8, 16.1], [-1.576, 4.587, 22.0], [-1.58, 4.581, 23.874], [-0.0, 3.685, 24.465], [-0.0, 3.694, 21.334], [3.182, 1.816, 16.794], [3.182, 1.692, 18.926], [4.761, 0.891, 19.479], [4.79, 0.777, 16.009], [3.182, 1.82, 21.994], [3.182, 1.837, 23.896], [4.781, 0.904, 24.419], [4.77, 0.895, 21.389], [1.572, 4.61, 16.741], [1.461, 4.681, 18.674], [3.182, 3.719, 19.42], [3.182, 3.816, 16.131], [1.576, 4.587, 22.0], [1.58, 4.581, 23.874], [3.182, 3.694, 24.458], [3.182, 3.674, 21.547], [0.0, 1.834, 27.109], [-0.0, 1.836, 29.265], [1.603, 0.891, 29.74], [1.574, 0.777, 26.27], [-1.572, 4.61, 27.001], [-1.461, 4.681, 28.934], [0.0, 3.717, 29.67], [-0.0, 3.8, 26.361], [3.182, 1.816, 27.055], [3.182, 1.692, 29.186], [4.761, 0.891, 29.74], [4.79, 0.777, 26.27], [1.572, 4.61, 27.001], [1.461, 4.681, 28.934], [3.182, 3.719, 29.681], [3.182, 3.816, 26.392]]}, "superlattice_after_relaxing": {"cell_A": [[6.364, 0.0, 0.0], [-3.182, 5.511, 0.0], [0.0, 0.0, 30.934]], "symbols": ["Ga", "N", "Ga", "N", "Ga", "N", "Ga", "N", "Ga", "N", "Ga", "N", "Ga", "N", "Ga", "N", "Ga", "N", "Ga", "N", "Ga", "N", "Ga", "N", "Ga", "N", "Ga", "N", "Ga", "N", "Ga", "N", "Ga", "N", "Ga", "N", "Ga", "N", "Ga", "N", "Ga", "N", "Ga", "N", "Ga", "N", "Ga", "N", "In", "N", "Al", "N", "Al", "N", "Al", "N", "Al", "N", "Al", "N", "Al", "N", "Al", "N", "In", "N", "Al", "N", "Al", "N", "Al", "N", "Al", "N", "In", "N", "Al", "N", "Al", "N", "In", "N", "Al", "N", "Al", "N", "Al", "N", "In", "N", "Al", "N", "Al", "N", "In", "N"], "positions_A": [[0.0, 1.833, 1.264], [0.0, 1.833, 3.231], [1.586, 0.915, 3.891], [1.59, 0.888, 0.648], [0.0, 1.83, 6.476], [0.0, 1.834, 8.42], [1.593, 0.92, 9.045], [1.587, 0.917, 5.837], [0.0, 1.85, 11.615], [0.0, 1.857, 13.569], [1.586, 0.908, 14.162], [1.594, 0.925, 10.997], [-1.568, 4.588, 1.348], [-1.579, 4.587, 3.285], [0.0, 3.657, 3.907], [0.0, 3.686, 0.607], [-1.594, 4.59, 6.46], [-1.592, 4.596, 8.409], [0.0, 3.676, 9.031], [0.0, 3.665, 5.849], [-1.592, 4.59, 11.603], [-1.593, 4.585, 13.545], [0.0, 3.697, 14.205], [-0.0, 3.679, 10.976], [3.182, 1.797, 1.318], [3.182, 1.816, 3.267], [4.778, 0.915, 3.891], [4.774, 0.888, 0.648], [3.182, 1.833, 6.459], [3.182, 1.835, 8.409], [4.771, 0.92, 9.045], [4.777, 0.917, 5.837], [3.182, 1.852, 11.63], [3.182, 1.861, 13.589], [4.778, 0.908, 14.162], [4.77, 0.925, 10.997], [1.568, 4.588, 1.348], [1.579, 4.587, 3.285], [3.182, 3.662, 3.875], [3.182, 3.667, 0.836], [1.594, 4.59, 6.46], [1.592, 4.595, 8.409], [3.182, 3.673, 9.031], [3.182, 3.668, 5.83], [1.592, 4.59, 11.603], [1.593, 4.585, 13.545], [3.182, 3.707, 14.227], [3.182, 3.677, 10.976], [0.0, 1.837, 16.884], [0.0, 1.839, 19.034], [1.602, 0.896, 19.512], [1.578, 0.773, 16.069], [-0.0, 1.846, 21.949], [-0.0, 1.856, 23.85], [1.584, 0.906, 24.416], [1.593, 0.899, 21.409], [-1.57, 4.613, 16.8], [-1.458, 4.685, 18.715], [-0.0, 3.718, 19.445], [-0.0, 3.81, 16.162], [-1.577, 4.59, 22.014], [-1.579, 4.585, 23.875], [-0.0, 3.69, 24.462], [-0.0, 3.697, 21.354], [3.182, 1.817, 16.84], [3.182, 1.695, 18.963], [4.762, 0.896, 19.512], [4.786, 0.773, 16.069], [3.182, 1.823, 22.008], [3.182, 1.841, 23.897], [4.78, 0.906, 24.416], [4.771, 0.899, 21.409], [1.57, 4.613, 16.8], [1.458, 4.685, 18.715], [3.182, 3.723, 19.448], [3.182, 3.824, 16.215], [1.577, 4.59, 22.014], [1.579, 4.585, 23.875], [3.182, 3.699, 24.455], [3.182, 3.677, 21.563], [0.0, 1.837, 27.083], [0.0, 1.835, 29.222], [1.601, 0.89, 29.69], [1.575, 0.778, 26.256], [-1.573, 4.612, 26.983], [-1.463, 4.676, 28.904], [-0.0, 3.713, 29.629], [-0.0, 3.804, 26.345], [3.182, 1.822, 27.031], [3.182, 1.693, 29.15], [4.763, 0.89, 29.69], [4.789, 0.778, 26.256], [1.573, 4.612, 26.983], [1.463, 4.676, 28.904], [3.182, 3.718, 29.658], [3.182, 3.821, 26.374]]}, "run_times": ["r²SCAN+rVV10 relaxation of the 32-atom cell in our DFT code (32 atoms): 11 s on 16 vCPUs (AMD EPYC).", "HSE06 levels of the 32-atom cell in our DFT code (32 atoms): 21 s on 16 vCPUs (AMD EPYC).", "r²SCAN+rVV10 relaxation of a random cell of 256 atoms in our DFT code, 12 runs (256 atoms): 112 to 418 s each on 32 vCPUs (AMD EPYC, Intel Xeon).", "HSE06 levels of a random cell of 256 atoms in our DFT code, 12 runs (256 atoms): 11 to 21 s each on one H200."]}